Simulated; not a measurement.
{"formula": "Ti2Co2Pt", "space_group": "P4/mbm", "property": "optical response and colour of a metal", "method": {"name": "r²SCAN", "program": "dft", "known_error": "In our tests on 21 metals, its reflectance near 633 nm missed the measured one by 4 percentage points in the median, but by 19 to 28 in copper, TiN and AuAl₂, and in an earlier test by 38 in VN."}, "notes": ["The spectrum is that of independent particles, without local fields or spin–orbit coupling. The free electrons' damping isn't calculated, but taken as 0.1 eV. The transitions between bands are smeared by 0.1 eV, and their lifetimes, which would smooth peaks and dips, are left out.", "A reflectance is a flat surface's at normal incidence, and the colour is that of its mirror reflection in daylight. They and ε are means over polarisations. The film is free-standing and has that mean ε, and the sunlight is AM1.5G. The sphere is far smaller than the wavelength, and a value for a range is a mean over photon energy. The dip is the lowest clear local minimum from 390 to 750 nm, and its place is only rough.", "These are the figures of the magnetic order that is given, and can change much with that order. The plasma energy and colour can be far off if the moments are false.", "The lowest plasmon is taken as the first energy at which ε₁ rises through zero with an ε₂ under 2, or under 5 if that zero is sharp. The strongest peak of energy loss can lie far higher. Over 8 eV ε₁ often grazes zero, so the plasmon can be many eV wide, and another zero could have counted. Its energy hasn't been tested against measurement.", "The remaining notes are on the crystal's structure and ground state.", "r²SCAN puts the magnetic metals Cr, Fe and Co too low in energy beside many of their compounds, so one that has been made can seem unstable, most of all where that element is among its competing phases.", "r²SCAN can give a metal moments that are too large, or that the real one lacks, and can choose the wrong order."], "structure": {"cell": {"a": 6.752, "c": 2.948}, "sites": [["Ti", "4g", 0.1801, 0.6801, 0], ["Co", "4h", 0.3793, 0.8793, 0.5], ["Pt", "2b", 0, 0, 0.5]], "relaxed_in": "r²SCAN", "starting_structure": "a calculated one from the Alexandria database"}, "values": {"unscreened_plasma_energy_of_free_electrons_eV": 2.9, "least_unscreened_plasma_energy_over_polarisations_eV": 2.51, "polarisation_of_plasmon_and_onset": "along c", "lowest_plasmon_eV": 11.56, "interband_onset_eV": null, "reflectance_percent": {"450 nm": 57, "550 nm": 54, "633 nm": 55, "650 nm": 55}, "permittivity_at_633_nm": {"ε1": 6.1, "ε2": 25}, "dip_in_reflectance": {"wavelength_nm": 580, "reflectance_percent": 53}, "interband_ε2": {"0.5 eV": 91, "0.75 eV": 51, "1 eV": 40, "1.25 eV": 33, "1.5 eV": 30, "2 eV": 24, "3 eV": 26, "5 eV": 9.2}, "colour_CIELAB": {"L*": 78, "a*": 1, "b*": -3, "C*": 3}, "sunlight_absorbed_by_an_opaque_piece_percent": 41, "daylight_through_a_10_nm_film_percent": 17, "width_of_hyperbolic_range_eV": 0.0, "absorption_of_a_small_sphere_in_water_um2_per_um3": {"400 to 700 nm": 9.1, "700 to 1350 nm": 3.9}, "mean_interband_ε2_from_800_to_2500_nm": 44}, "ground_state": {"method": "r²SCAN", "program": "dft", "energy_above_hull_meV_per_atom": 77, "magnetic_order": "antiferromagnetic"}, "notes_on_the_results": {"notes": ["The free electrons' plasma energy is 2.90 eV (2.5 across c and 3.5 along c). The plasmon is given for light polarised along c, where the crystal conducts best. That polarisation's ε₁ first rises through zero at 2.03 eV, but with an ε₂ of 21 that is too damped to count as a plasmon. The lowest zero that is sharp, or has little loss, is the plasmon at 11.56 eV.", "For light polarised along c, the ε₂ of the transitions between bands is already over 1 at 0.3 eV, the lowest energy that is looked at, so no onset is given. A clear window, in which it stays under 1 just above the plasmon, is looked for only where the plasmon lies under 5 eV.", "At 633 nm, by axis, ε is 9.9 + 26i across c and −1.7 + 22i along c. Depending on the polarisation, it reflects 54% across c and 56% along c, a contrast of 3 points by the unrounded values.", "The absorption of a small sphere of it in water has no strong, clear peak between 0.5 and 5 eV, but rises to 53 μm² per μm³ by 5 eV. The sphere's plasmon needs ε₁ near −3.5 and a small ε₂.", "From 0.69 eV to 2.02 eV, ε₁ is negative for one polarisation and positive for another, and that is the widest of several such stretches. But to count as hyperbolic it has to be larger in size than ε₂ in both, and no such range is 0.05 eV wide. Within that stretch it comes nearest at 1.72 eV, where ε is 11 + 26i across c and −6.7 + 28i along c."]}, "run_times": {"this_property": ["r²SCAN single point with independent-particle optics (10 atoms, 648 k-points, 324-point k-mesh for the optics, 170 bands, k·p interpolation between the k-points, spin-polarised): 1.7 min on 16 vCPUs (AMD EPYC)."]}}